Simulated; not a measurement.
{"formula": "LiAl(PO4)F", "space_group": "P-1", "property": "effective masses", "method": {"name": "r²SCAN without spin–orbit coupling or phonons, as the bare bands' conductivity masses, averaged over each edge's carriers at 300 K", "program": "The DFT code and BoltzTraP2 26.3.1", "known_error": "We have no test on bands as narrow as its holes', whose masses depend strongly on the functional, and whose real carriers often hop as small polarons, while in our tests the electrons' masses of 12 semiconductors were 8% off HSE06's."}, "notes": ["A carrier's mass is the harmonic mean over directions.", "The distance to the next band is the least at one k-point, among the states within 0.1 eV of the edge.", "Coordinates of k are in the reciprocal axes of the conventional cell.", "The remaining notes are on the crystal's structure and ground state.", "The gap in r²SCAN is typically 20 to 30% too narrow, by our tests."], "structure": {"cell": {"a": 5.067, "b": 5.139, "c": 6.921, "alpha": 107.67, "beta": 107.46, "gamma": 98.44}, "sites": [["Li", "2i", 0.2734, 0.6238, 0.2593], ["Al", "1a", 0, 0, 0], ["Al", "1b", 0, 0, 0.5], ["P", "2i", 0.3248, 0.6467, 0.7491], ["O", "2i", 0.1185, 0.6806, 0.8744], ["O", "2i", 0.2553, 0.7889, 0.5809], ["O", "2i", 0.2994, 0.3307, 0.6368], ["O", "2i", 0.3618, 0.2361, 0.0973], ["F", "2i", 0.0904, 0.9262, 0.2528]], "relaxed_in": "r²SCAN", "starting_structure": "a calculated one from the Materials Project"}, "values": {"electron_mass_mₑ": 0.53, "electron_masses_by_direction_mₑ": {"at 17° from the normal to the bc plane": 0.55, "across that direction": 0.52}, "electron_density_of_states_mass_mₑ": 0.53, "effective_density_of_conduction_states_at_300_K_per_cm3": 9.6e+18, "conduction_bottom_at": "Γ", "distance_to_the_next_conduction_band_eV": 2.59, "hole_mass_mₑ": 5.0, "hole_masses_by_direction_mₑ": {"at 9° from b": 2.1, "at 16° from [101]": 12, "at 13° from [10−1]": 23}, "hole_density_of_states_mass_mₑ": 7.2, "effective_density_of_valence_states_at_300_K_per_cm3": 4.8e+20, "valence_top_at": "zone-boundary point k = (0.5, 0, 0)", "distance_to_the_next_valence_band_eV": 0.16}, "ground_state": {"method": "r²SCAN", "program": "dft", "energy_above_hull_meV_per_atom": 0, "magnetic_order": "none"}, "run_times": {"this_property": ["r²SCAN single point with band energies, 5 runs (16 atoms, 72 k-points): from 7 s (bands at 262 k-points) to 11 s (bands at 320 k-points) on 16 vCPUs (AMD EPYC), summing to 44 s.", "BoltzTraP2, band interpolation and Boltzmann transport (16 atoms, 5 bands, 729 irreducible k-points): 15 s on 4 vCPUs (Intel Xeon).", "Together these used 13 vCPU-minutes."]}}